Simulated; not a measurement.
{"formula": "BaFeN2", "space_group": "Cmce", "property": "surface energy and band edges", "of": {"face": "(1 1 0)", "termination": "BaN, with N at 0.23 Å beneath it as cut"}, "method": {"name": "r²SCAN on a slab, with HSE06 for the band edges that are marked so", "program": "dft", "known_error": "Magnets with a gap are untested, and on ten faces of other crystals ionisation energies were on average 0.8 eV too low in r²SCAN and 0.4 eV off in HSE06, and up to 1.7 and 1.1 too low."}, "notes": ["The slab was started in the crystal's magnetic order, and no other was tried at the face.", "The band edges are the crystal's own, and leave out the face's states in the gap.", "The moments are sizes, for each element's outermost atoms, however deep those lie. Each is within a sphere whose radius is about 0.4 of its atom's shortest bond, so a change in that bond at the face changes the value by that alone.", "The cut breaks 20.4 Ba–N (2.84 to 3.38 Å) and 4.1 Fe–N (1.72 Å) bonds per nm², for the two new faces together.", "The slab's atoms weren't shaken in DFT, so any distortion that orders the orbitals at the face may have been missed. In our tests with a U on six faces whose ions have a choice of orbitals, shaking lowered two surface energies, by 12 and 23%.", "The slab is bare and stoichiometric. A learned potential (PET-OMat) chose its cut and starting positions, from which r²SCAN relaxed it, with its middle held. A reconstruction may have been missed.", "The remaining notes are on the crystal's structure and ground state.", "r²SCAN can choose the wrong magnetic order, or give one to a crystal that really has none."], "caution": "Some of these results are doubtful; see the notes after them.", "structure": {"cell": {"a": 5.784, "b": 11.34, "c": 7.709}, "sites": [["Ba", "8f", 0, 0.1609, 0.0619], ["Fe", "8f", 0, 0.0508, 0.6353], ["N", "8e", 0.25, 0.4002, 0.25], ["N", "8f", 0, 0.1092, 0.4111]], "relaxed_in": "r²SCAN", "starting_structure": "a calculated one, made by putting other elements into a structure from the Materials Project or the Crystallography Open Database and relaxing it with the learned potential PET-OMat", "slab": {"atoms": 48, "thickness_A": 15.5, "surface_cell": {"a": 6.36, "b": 7.71, "gamma": 90.0}}}, "values": {"surface_energy_J_per_m2": 0.96, "ionisation_energy_eV": 3.11, "electron_affinity_eV": 2.63, "ionisation_energy_hse06_eV": 3.74, "electron_affinity_hse06_eV": 2.28, "gap_at_face_eV": 0.38, "filled_surface_states_above_valence_top_eV": 0.11, "tensile_surface_stress_averaged_over_directions_N_per_m": 0.1, "outer_atoms_move_out_from_slab_middle_A": {"Ba": -0.06, "N": -0.36}, "moment_within_spheres_of_topmost_atoms_μB": {"Fe": 1.55}, "their_moment_within_spheres_in_the_crystal_μB": {"Fe": 0.82}}, "ground_state": {"method": "r²SCAN", "program": "dft", "energy_above_hull_meV_per_atom": 0, "magnetic_order": "antiferromagnetic"}, "notes_on_the_results": {"notes": ["The surface stress isn't converged with thickness: a thinner slab gives -0.1 N/m.", "Another cut of this face, which the learned potential puts about as low or lower, wasn't calculated to the end or failed a check.", "The remaining notes are on the crystal's structure and ground state.", "Learned potentials relaxed some other structures of this formula and put them higher, and DFT didn't calculate them, so one may still be lower.", "In its magnetic order, a distortion shifts atoms by up to 0.06 Å, which is averaged out in the structure that is given.", "Without a U, the gap in r²SCAN of a compound with moments on an open d shell can be several times too narrow."]}, "run_times": {"this_property": ["The learned potential PET-OMat, first guess at the structure, which DFT may not use (16 atoms): 10 s on 4 vCPUs (AMD EPYC).", "The learned potential PET-OMat, screening and relaxations of candidate slabs, 3 runs (at most 96 atoms): from 1.7 min (1 face) to 5.3 min (13 faces) on 16 vCPUs, summing to 9.5 min.", "r²SCAN relaxation in a fixed cell, 11 runs (spin-polarised, cell with vacuum): from 68 s (48 atoms, 12 k-points, 7 steps) to 6.5 min (48 atoms, 35 k-points, 7 steps) on 16 vCPUs, summing to 33 min.", "r²SCAN single point, 19 runs (spin-polarised): from 22 s (32 atoms, 9 k-points, cell with vacuum) to 4.4 min (16 atoms, 960 k-points) on 16 vCPUs, summing to 30 min.", "HSE06 single point with band energies (16 atoms, 36 k-points, bands at 8 k-points, spin-polarised): 1.8 min on 16 vCPUs (Intel Xeon).", "r²SCAN single point with band energies (16 atoms, 36 k-points, bands at 1 k-point, spin-polarised): 42 s on 4 vCPUs (Intel Xeon).", "r²SCAN single point with band energies, 5 runs (spin-polarised): from 8 s (16 atoms, 90 k-points, bands at 1 k-point) to 8.6 min (96 atoms, 12 k-points, bands at 17 k-points, cell with vacuum) on 16 vCPUs, summing to 17 min.", "HSE06 single point, 5 runs (spin-polarised, cell with vacuum): from 4.5 min (32 atoms, 9 k-points) to 27 min (64 atoms, 6 k-points) on 16 vCPUs (Intel Xeon), summing to 53 min.", "Together these used 39 vCPU-hours.", "These runs were for 5 cuts of its faces together."]}}